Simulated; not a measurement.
{"formula": "Sc2Pt2InGa3", "space_group": "Cm", "property": "electric field gradients and quadrupole couplings", "method": {"name": "r²SCAN", "program": "dft", "known_error": "These runs use's own PAW data, which differ from the ground state's."}, "notes": ["The gradients are for atoms at rest. Vzz is the tensor's principal value of largest size. A coupling is the size of eQVzz/h, for the isotope's tabulated quadrupole moment Q (Stone, IAEA, INDC(NDS)-0833, 2021). A site's number counts its element's sites in the structure's order.", "Spin–orbit coupling is left out, which can move the gradients at and beside Pt and In. In our tests it moved some heavy elements' by next to nothing, and Bi's in Bi₂Se₃ by over half."], "caution": "Some of these results are doubtful; see the notes after them.", "values": {"sites": {"Sc1": {"Vzz_1e21_V_per_m2": -3.13, "asymmetry": 0.89, "isotope": "45Sc", "quadrupole_coupling_size_MHz": 16.7, "highest_NQR_line_MHz": 3.26}, "Sc2": {"Vzz_1e21_V_per_m2": 3.36, "asymmetry": 0.89, "isotope": "45Sc", "quadrupole_coupling_size_MHz": 17.9, "highest_NQR_line_MHz": 3.5}, "Pt1": {"Vzz_1e21_V_per_m2": 13.2, "asymmetry": 0.16, "Vzz_axis": "at 33° to its shortest bond (to Ga)"}, "Pt2": {"Vzz_1e21_V_per_m2": 13.5, "asymmetry": 0.33, "Vzz_axis": "at 24° to its shortest bond (to Ga)"}, "In": {"Vzz_1e21_V_per_m2": 3.35, "asymmetry": 0.91, "isotope": "115In", "quadrupole_coupling_size_MHz": 62.6, "highest_NQR_line_MHz": 9.7}, "Ga1": {"Vzz_1e21_V_per_m2": 4.02, "asymmetry": 0.55, "isotope": "69Ga", "quadrupole_coupling_size_MHz": 16.6, "highest_NQR_line_MHz": 8.73}, "Ga2": {"Vzz_1e21_V_per_m2": -3.52, "asymmetry": 0.85, "isotope": "69Ga", "quadrupole_coupling_size_MHz": 14.6, "highest_NQR_line_MHz": 8.12}, "Ga3": {"Vzz_1e21_V_per_m2": 4.21, "asymmetry": 0.45, "isotope": "69Ga", "quadrupole_coupling_size_MHz": 17.4, "highest_NQR_line_MHz": 8.98}}}, "structure": {"cell": {"a": 9.859, "b": 4.255, "c": 6.789, "beta": 90.88}, "sites": [["Sc", "2a", 0, 0, 0], ["Sc", "2a", 0.1664, 0, 0.5367], ["Pt", "2a", 0.2819, 0, 0.0139], ["Pt", "2a", 0.8737, 0, 0.5451], ["In", "2a", 0.4602, 0, 0.3201], ["Ga", "2a", 0.4512, 0, 0.73], ["Ga", "2a", 0.7064, 0, 0.8298], ["Ga", "2a", 0.7287, 0, 0.2274]], "relaxed_in": "r²SCAN", "starting_structure": "a calculated one from the Open Quantum Materials Database"}, "ground_state": {"method": "r²SCAN", "program": "dft", "energy_above_hull_meV_per_atom": 27, "magnetic_order": "none"}, "notes_on_the_results": {"notes": ["By Löwdin's projections in the DFT code, Pt1's d orbitals hold 8.98 electrons, and dxy + dx²−y² − (dxz + dyz)/2 − dz² is +0.01, with z along the axis of Vzz; Pt2's d orbitals hold 8.98 electrons, and dxy + dx²−y² − (dxz + dyz)/2 − dz² is +0.03, with z along the axis of Vzz. These counts move charge from anions to cations, so they compare only between sites with like neighbours, and to about 0.03 electron. A positive imbalance makes Vzz more positive, but uneven p orbitals, which aren't counted, often outweigh it.", "The gradient at Pt1 and Pt2 is what is left of large parts that cancel.", "At Sc1, Sc2, In, Ga1, Ga2 and Ga3, a coarser mesh of k-points may change the gradient by up to a quarter, or by 0.04 × 10²¹ V/m² where it is small.", "We haven't compared a gradient at Pt1 and Pt2 with measurement, so the known error doesn't cover it.", "Where the asymmetry is near 1, Vzz's sign and axis say little."]}, "run_times": {"this_property": ["r²SCAN single point with electric field gradients (8 atoms, 2,916 k-points): 79 s on 16 vCPUs (Intel Xeon).", "r²SCAN single point with electric field gradients on a coarser k-mesh as a check (8 atoms, 1,350 k-points): 1.7 min on 4 vCPUs (Intel Xeon).", "r²SCAN single point (8 atoms, 576 k-points): 26 s on 16 vCPUs (AMD EPYC).", "Together these used 35 vCPU-minutes."]}}